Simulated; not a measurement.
{"formula": "AgAlTe2", "space_group": "I-42d", "property": "point defect", "of": {"defect": "Al on Te's site"}, "method": {"name": "r²SCAN+rVV10 supercell at one k-point, searched from several starting structures in PBEsol, corrected for its size, and set against HSE06's band edges", "program": "VASP 6.6.1, with our DFT code for the band edges and the permittivity, and pydefect 0.10.1 for the correction", "known_error": "This sort of defect wasn't checked systematically, but donors' levels deeper than 0.1 eV were 0.4 eV from measured ones on average, and anion vacancies' 0.6 eV; formation energies were 0.5 eV off for Schottky and Frenkel pairs, nearly all in halides, and a like calculation of neutral oxygen vacancies was 0.8 eV off."}, "notes": ["Charges from +3 to −3 were calculated, in a supercell of 48 atoms whose images lie 11.7 Å apart. There, at one mean-value k-point, away from Γ, VASP relaxed 21 defect structures with PBEsol, and then, with r²SCAN+rVV10, the best at each charge that the defect held. A relaxation stops, often at its first step in the second functional, once it is predicted to gain under 4 meV more in the first or 8 meV in the second, and that gain is counted. One that runs out of steps may have up to 50 meV left. The size correction (after Kumagai and Oba) uses a static permittivity of 9.3 to 9.4 by axis.", "The remaining notes are on the crystal's structure and ground state.", "r²SCAN+rVV10 puts Cu's and Ag's filled d levels too high, so such a compound's gap is typically 0.6 to 1.1 eV too narrow, and can close.", "With spin–orbit coupling a gap in r²SCAN+rVV10 is usually too narrow, so it needn't be nearer the real one than the gap without."], "caution": "Some of these results are doubtful; see the notes after them.", "values": {"host_band_gap_eV": 2.12, "stable_charges": [1, 0, -1, -2], "transition_levels": [{"charges": "+1/0", "above_valence_band_eV": 0.55, "below_conduction_band_eV": 1.57}, {"charges": "0/-1", "above_valence_band_eV": 0.99, "below_conduction_band_eV": 1.12}, {"charges": "-1/-2", "above_valence_band_eV": 2.1, "below_conduction_band_eV": 0.02}], "formation_energy_with_fermi_level_at_valence_band_top_eV": {"+3": 2.74, "+2": 2.73, "+1": 2.55, "0": 3.1, "-1": 4.09, "-2": 6.19, "-3": 9.01}, "formation_energy_with_fermi_level_in_mid_gap_eV": 3.04, "growth_for_these_energies": {"favours_the_defect": "most", "chemical_potentials_from_elements_at_0_K_eV": {"Al": -0.48, "Te": -0.56}, "in_equilibrium_with": ["elemental Ag", "solid Al₂Te₃ from the Materials Project"]}, "opposite_growth": {"chemical_potentials_from_elements_at_0_K_eV": {"Al": -1.47, "Te": 0.0}, "in_equilibrium_with": ["elemental Te", "solid Ag₂Te from the Materials Project"], "adds_to_formation_energy_eV": 1.54}, "unpaired_electrons": {"+1": 0, "0": 1, "-1": 0, "-2": 1}, "capture_of_a_carrier": {"charge_before": 0, "captures": "electron", "zero_phonon_line_eV": 1.12, "relaxation_energy_eV": 0.13, "mean_phonon_energy_meV": 31, "huang_rhys_factor": null, "classical_barrier_to_nonradiative_capture_eV": 1.92, "emission_peak_if_radiative_eV": 0.99, "emission_width_at_300_K_eV": 0.2}}, "structure": {"cell": {"a": 6.344, "c": 12.019}, "sites": [["Ag", "4a", 0, 0, 0], ["Al", "4b", 0, 0, 0.5], ["Te", "8d", 0.2706, 0.25, 0.125]], "relaxed_in": "r²SCAN+rVV10", "starting_structure": "a measured one from the Crystallography Open Database"}, "ground_state": {"method": "r²SCAN+rVV10", "program": "our DFT code", "energy_above_hull_meV_per_atom": 0, "magnetic_order": "none"}, "notes_on_the_results": {"notes": ["Aligned by the mean electrostatic potential, HSE06's valence-band top lies 0.31 eV below r²SCAN+rVV10's, and its conduction-band bottom 0.10 eV above r²SCAN+rVV10's, whose gap is 1.70 eV with the supercell's settings. These values leave out spin–orbit coupling, which narrows the ground state's gap by 0.16 eV. Unless it is said below, a deep level stays put while those edges move, so its depth changes by that edge's shift.", "At a charge of −2, with one unpaired electron and 58% of the atoms' spin on one Al and two Ag, it has 2 Al at 2.46 Å and 2 Ag at 2.50 Å, where Te had 2 Al at 2.62 Å and 2 Ag at 2.78 Å, and 2 Ag atoms have moved 0.8 Å off their sites. At a charge of −1, it has 2 Al at 2.51 Å and 2 Ag at 2.57 Å, where Te had 2 Al at 2.62 Å and 2 Ag at 2.78 Å, and 2 Ag atoms have moved 0.8 to 0.9 Å off their sites. At a charge of 0, with one unpaired electron and 71% of the atoms' spin on two Ag, one Al and four Te, it has 2 Al at 2.54 to 2.59 Å and 2 Ag at 2.60 to 2.64 Å, where Te had 2 Al at 2.62 Å and 2 Ag at 2.78 Å, and one Ag atom has moved 1.6 Å off its site. At a charge of +1, it has 2 Al at 2.62 to 2.66 Å and 2 Ag at 2.74 to 2.81 Å, where Te had 2 Al at 2.62 Å and 2 Ag at 2.78 Å.", "At a charge of +3 it or the atoms near it can rearrange, but the best such structure that was found misses being stable by 0.19 eV where it comes nearest: it has 2 Ag at 2.61 to 2.76 Å, 1 Al at 2.82 Å and 1 Te at 2.94 Å, where Te had 2 Al at 2.62 Å and 2 Ag at 2.78 Å, and lies 1.7 Å off the site, and one Al atom has moved 1.2 Å away from the defect's site.", "At a charge of 0 the defect can capture an electron from the conduction-band bottom, which frees 1.12 eV. The atoms then move, by 10.7 amu^½ Å in mass-weighted distance, and give 0.13 eV to phonons, so the emission peaks at 0.99 eV. Of that relaxation, 0.04 eV is the correction for the cell's size, mostly for the ions' polarisation beyond it. The motion and its forces are only those within the cell. By the forces that set off that motion, the phonons' mean energy is 31 meV, and so the Huang–Rhys factor is 4.2. That makes the band 0.15 eV wide at half its height in the cold, and 0.20 eV at 300 K. The two states' parabolas cross 1.9 eV up, which is the classical barrier to capture without light. Any error in HSE06's gap passes into these energies. Stiff modes rule the phonons' mean energy, and far softer ones the atoms' motion, so that Huang–Rhys factor can't be trusted. In our tests in GaN, this method's emission peaks were 0.15 to 0.9 eV too low.", "That near the conduction-band bottom, and at so high a charge, (−1/−2) may not lie in the gap at all, given the error of the correction for the cell's size.", "At a charge of −3, where it isn't stable, the last carriers may be the band's own, which only so small a cell holds near the defect. The size correction reaches 1.8 eV, so the energy at a charge of −3 is less sure. The level (−1/−2) lies inside r²SCAN's own conduction band, and would leave the gap if it moved with that edge to HSE06's. Only the nearest neighbours are listed, so longer bonds may be left out."]}, "run_times": {"this_property": ["Our DFT code, r²SCAN single point, 2 runs (8 atoms): 4 s (36 k-points) and 7 s (147 k-points) on 4 vCPUs (AMD EPYC).", "Our DFT code, r²SCAN single point with band energies, 3 runs (8 atoms): from 6 s (36 k-points, bands at 3 k-points) to 15 s (36 k-points, bands at 49 k-points) on 4 vCPUs (AMD EPYC), summing to 27 s.", "Our DFT code, HSE06 single point with band energies (8 atoms, 75 k-points, bands at 4 k-points): 1.8 min on 16 vCPUs (AMD EPYC).", "Our DFT code, r²SCAN DFPT Γ-point phonons, permittivity and Born charges with their ground state (8 atoms, 75 k-points, 6×6×6 k-mesh for the density and further k-points of its own for the field's response): 60 s on 16 vCPUs (AMD EPYC).", "pydefect, finite-size charge corrections, 26 runs: 2 s each on 4 vCPUs (Intel Xeon), summing to 52 s.", "Its runs, timed or not, include those on the perfect crystal, and any on an element, but not those behind its hull of competing phases."]}}